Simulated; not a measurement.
{"series": "Capture at the levels of Zn_In–Zn_In in bixbyite In₂O₃", "what_changes": "the charge", "about": "These values are gathered from the members' own records, and the series may have further members that aren't given here. A pair of members is compared in the methods that have both. The methods disagree on it if two put it in opposite orders, each by more than any stated margin, and it's otherwise too close to tell if one is within that margin. Signs are counted likewise. A percentage is null where the mean size is within the margin. Agreement between methods doesn't show that they're right.", "quantities": [{"quantity": "the level above the valence band, in eV", "methods_and_checks": ["DFT, in supercells of 120 to 224 sites, with the screened hybrid HSE06, r²SCAN with 1/ε∞ of exact exchange (DD-r²SCAN), the middle-range hybrid HISS and plain r²SCAN. Each has its own band edges and its own curves, along the line between the two charges' minima. A small v is a vacancy. HSE06's levels passed their lab check, missing 55 measured ones, mostly in Si, Ge and GaN, by 0.13 eV on average (10% of the gap), while HISS's and r²SCAN's failed it. HSE06's differences within a host missed by 0.14 eV, nearly their own mean size, its only three in oxides were about 0.4 eV too shallow, and no gate oxide or silicon nitride was checked."], "members": [{"member": "(+2/+1)", "note": "It lies on site 2 of In's 2 kinds (6 O at a mean 2.19 Å in the crystal) and site 2 of In's 2 kinds (6 O at a mean 2.19 Å in the crystal). Its own record has further notes. It's outside the gap in r²SCAN. The search for starts, in HSE06 or r²SCAN, met a state well under its own lowest Zn_In–Zn_In(+2), at this charge or another, in which the host had rearranged further or another defect had formed. That state wasn't taken as a start. The search for starts, in HSE06 or r²SCAN, met a state well under its own lowest Zn_In–Zn_In(+1), at this charge or another, in which the host had rearranged further or another defect had formed. That state wasn't taken as a start.", "HSE06": 0.18, "DD-r²SCAN": 0.72, "HISS": 0.66}, {"member": "(+1/0)", "note": "It lies on site 2 of In's 2 kinds (6 O at a mean 2.19 Å in the crystal) and site 2 of In's 2 kinds (6 O at a mean 2.19 Å in the crystal). Its own record has further notes. The search for starts, in HSE06 or r²SCAN, met a state well under its own lowest Zn_In–Zn_In(+1), at this charge or another, in which the host had rearranged further or another defect had formed. That state wasn't taken as a start.", "HSE06": 0.61, "DD-r²SCAN": 1.13, "HISS": 1.09}, {"member": "(-1/-2)", "note": "It lies on site 1 of In's 2 kinds (6 O at a mean 2.18 Å in the crystal) and site 2 of In's 2 kinds (6 O at a mean 2.19 Å in the crystal). -1 is never the stable charge. Its own record has further notes.", "HSE06": 1.41, "DD-r²SCAN": 1.97, "HISS": 1.93}], "agreement": {"margin": 0.03, "all methods": {"on_each_member's_sign": {"agree": 3, "disagree": 0}, "on_each_pair's_order": {"agree": 3, "disagree": 0}}, "DD-r²SCAN against HSE06": {"on_each_member's_sign": {"agree": 3, "disagree": 0}, "on_each_pair's_order": {"agree": 3, "disagree": 0}, "mean_difference": 0.54, "mean_absolute_difference_as_percent_of_the_mean_size": 73.6, "mean_absolute_difference_in_changes_between_members_as_percent_of_their_mean_size": 3.3}, "HISS against HSE06": {"on_each_member's_sign": {"agree": 3, "disagree": 0}, "on_each_pair's_order": {"agree": 3, "disagree": 0}, "mean_difference": 0.493, "mean_absolute_difference_as_percent_of_the_mean_size": 67.3, "mean_absolute_difference_in_changes_between_members_as_percent_of_their_mean_size": 3.3}}}, {"quantity": "the mean of the two charges' relaxation energies, in eV", "methods_and_checks": ["DFT, in supercells of 120 to 224 sites, with the screened hybrid HSE06, r²SCAN with 1/ε∞ of exact exchange (DD-r²SCAN), the middle-range hybrid HISS and plain r²SCAN. Each has its own band edges and its own curves, along the line between the two charges' minima. A small v is a vacancy. These missed their lab check: 20 in HSE06, mostly in GaN, were too large by 0.17 eV on average (53% of their mean), as an offset and not a factor, though changes within a host were good to 28%."], "members": [{"member": "(+2/+1)", "note": "It lies on site 2 of In's 2 kinds (6 O at a mean 2.19 Å in the crystal) and site 2 of In's 2 kinds (6 O at a mean 2.19 Å in the crystal). Its own record has further notes. HSE06's rests on an extended curve.", "HSE06": 0.78, "DD-r²SCAN": 1.02, "HISS": 1.16}, {"member": "(+1/0)", "note": "It lies on site 2 of In's 2 kinds (6 O at a mean 2.19 Å in the crystal) and site 2 of In's 2 kinds (6 O at a mean 2.19 Å in the crystal). Its own record has further notes.", "HSE06": 0.89, "DD-r²SCAN": 1.06, "HISS": 1.22}, {"member": "(-1/-2)", "note": "It lies on site 1 of In's 2 kinds (6 O at a mean 2.18 Å in the crystal) and site 2 of In's 2 kinds (6 O at a mean 2.19 Å in the crystal). -1 is never the stable charge. Its own record has further notes.", "HSE06": 0.97, "DD-r²SCAN": 1.15, "HISS": 1.33}], "agreement": {"margin": 0.03, "all methods": {"on_each_member's_sign": {"agree": 3, "disagree": 0}, "on_each_pair's_order": {"agree": 3, "disagree": 0}}, "DD-r²SCAN against HSE06": {"on_each_member's_sign": {"agree": 3, "disagree": 0}, "on_each_pair's_order": {"agree": 3, "disagree": 0}, "mean_difference": 0.197, "mean_absolute_difference_as_percent_of_the_mean_size": 22.3, "mean_absolute_difference_in_changes_between_members_as_percent_of_their_mean_size": 36.8}, "HISS against HSE06": {"on_each_member's_sign": {"agree": 3, "disagree": 0}, "on_each_pair's_order": {"agree": 3, "disagree": 0}, "mean_difference": 0.357, "mean_absolute_difference_as_percent_of_the_mean_size": 40.5, "mean_absolute_difference_in_changes_between_members_as_percent_of_their_mean_size": 26.3}}}, {"quantity": "the classical barrier to capturing an electron, in eV, where the level is in the gap and the curves give one under 2.5", "methods_and_checks": ["DFT, in supercells of 120 to 224 sites, with the screened hybrid HSE06, r²SCAN with 1/ε∞ of exact exchange (DD-r²SCAN), the middle-range hybrid HISS and plain r²SCAN. Each has its own band edges and its own curves, along the line between the two charges' minima. A small v is a vacancy. These missed their lab check: half of 16 in HSE06 were 0.12 to 2.3 eV where the measured activation energy is under 0.09, so a high one doesn't show that the real capture is slow."], "members": [{"member": "(+2/+1)", "note": "It lies on site 2 of In's 2 kinds (6 O at a mean 2.19 Å in the crystal) and site 2 of In's 2 kinds (6 O at a mean 2.19 Å in the crystal). Its own record has further notes. HSE06's, DD-r²SCAN's and HISS's rest on an extended curve."}, {"member": "(+1/0)", "note": "It lies on site 2 of In's 2 kinds (6 O at a mean 2.19 Å in the crystal) and site 2 of In's 2 kinds (6 O at a mean 2.19 Å in the crystal). Its own record has further notes."}, {"member": "(-1/-2)", "note": "It lies on site 1 of In's 2 kinds (6 O at a mean 2.18 Å in the crystal) and site 2 of In's 2 kinds (6 O at a mean 2.19 Å in the crystal). -1 is never the stable charge. Its own record has further notes.", "HSE06": 0.0, "DD-r²SCAN": 0.01, "HISS": 0.0}]}, {"quantity": "the classical barrier to capturing a hole, in eV, where the level is in the gap and the curves give one under 2.5", "methods_and_checks": ["DFT, in supercells of 120 to 224 sites, with the screened hybrid HSE06, r²SCAN with 1/ε∞ of exact exchange (DD-r²SCAN), the middle-range hybrid HISS and plain r²SCAN. Each has its own band edges and its own curves, along the line between the two charges' minima. A small v is a vacancy. These missed their lab check: half of 16 in HSE06 were 0.12 to 2.3 eV where the measured activation energy is under 0.09, so a high one doesn't show that the real capture is slow."], "members": [{"member": "(+2/+1)", "note": "It lies on site 2 of In's 2 kinds (6 O at a mean 2.19 Å in the crystal) and site 2 of In's 2 kinds (6 O at a mean 2.19 Å in the crystal). Its own record has further notes. DD-r²SCAN's and HISS's rest on an extended curve.", "DD-r²SCAN": 0.01, "HISS": 0.07}, {"member": "(+1/0)", "note": "It lies on site 2 of In's 2 kinds (6 O at a mean 2.19 Å in the crystal) and site 2 of In's 2 kinds (6 O at a mean 2.19 Å in the crystal). Its own record has further notes. HSE06's, DD-r²SCAN's and HISS's rest on an extended curve.", "HSE06": 0.01, "DD-r²SCAN": 0.01, "HISS": 0.0}, {"member": "(-1/-2)", "note": "It lies on site 1 of In's 2 kinds (6 O at a mean 2.18 Å in the crystal) and site 2 of In's 2 kinds (6 O at a mean 2.19 Å in the crystal). -1 is never the stable charge. Its own record has further notes. HISS's rests on an extended curve."}]}]}